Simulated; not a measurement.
{"formula": "AgIO3", "space_group": "Pbca", "property": "relaxed structure and ground state", "method": {"name": "optB86b-vdW", "program": "VASP 6.6.1", "in_general": "The crystal is relaxed with density functional theory in VASP, a plane-wave PAW code, using optB86b-vdW, a nonlocal van der Waals functional, with spin. DFT starts from a learned potential's guess (PET-MAD or PET-OMat) where that lies near the starting structure, and from the starting structure too where the guess goes far. A few collinear magnetic orders are tried wherever a moment survives, and the relaxation keeps the starting symmetry unless such an order lowers it. All this is at 0 K, for perfectly ordered crystals, without zero-point energy, spin–orbit coupling or a Hubbard U. VASP gives the energies, forces and stresses, and our own optimiser moves the atoms and the cell, with the stress corrected for the finite cutoff."}, "values": {"volume_Å3_per_atom": 15.25, "density_g_per_cm3": 6.16, "formation_energy_eV_per_atom": -0.371, "band_gap_eV": 2.21, "least_direct_gap_eV": 2.23, "magnetic_order": "none"}, "structure": {"cell": {"a": 5.451, "b": 7.393, "c": 15.141}, "sites": [["Ag", "8c", 0.2354, 0.1496, 0.2098], ["I", "8c", 0.2216, 0.6002, 0.9202], ["O", "8c", 0.0136, 0.7013, 0.4162], ["O", "8c", 0.0208, 0.5756, 0.0872], ["O", "8c", 0.179, 0.1014, 0.8034]], "relaxed_in": "optB86b-vdW", "starting_structure": "a calculated one from the Materials Project", "before_relaxation": {"space_group": "Pca2_1", "cell": {"a": 15.531, "b": 7.364, "c": 5.798}, "sites": [["Ag", "4a", 0.2039, 0.096, 0], ["Ag", "4a", 0.2084, 0.6339, 0.0308], ["I", "4a", 0.0837, 0.8596, 0.5249], ["I", "4a", 0.0894, 0.3648, 0.4359], ["O", "4a", 0.0824, 0.1827, 0.216], ["O", "4a", 0.0825, 0.5629, 0.2411], ["O", "4a", 0.0895, 0.0592, 0.7165], ["O", "4a", 0.0985, 0.6749, 0.7354], ["O", "4a", 0.1958, 0.867, 0.4099], ["O", "4a", 0.2065, 0.3626, 0.4809]]}}, "notes_on_the_results": {"notes": ["Relaxed AgIO₃: space group Pbca, 40 atoms in the primitive cell, 15.25 Å³ per atom, 6.16 g/cm³", "The crystal began in space group Pca2_1 with 40 atoms in the primitive cell, and ended within 0.03 Å of this higher symmetry.", "Neighbours: Ag has 5 O (4 at 2.34 to 2.38 and 1 at 2.93 Å) and 2 Ag at 2.98 Å [1 more O at 3.05 Å]. I has 3 O (1 at 1.85 and 2 at 1.86 Å) [IO₃ trigonal pyramid]. O1 has 1 I at 1.86 Å and 1 Ag at 2.37 Å (I–O–Ag 120°). O2 has 1 I at 1.86 Å and 1 Ag at 2.35 Å (I–O–Ag 128°). O3 has 1 I at 1.85 Å and 3 Ag (1 at 2.34, 1 at 2.38 and 1 at 2.93 Å).", "The strongest bonds, judged by their lengths, form layers, and the shortest contact between those is I–O at 2.76 Å.", "DFT ends in this structure both from the starting structure and from a learned potential's guess.", "Formation energy: −0.371 eV per atom, from fcc Ag (space group Fm-3m), solid I₂ (space group Cmce) and O₂ molecules.", "Magnetism: no moments survive from a start with parallel spins.", "Band gap (optB86b-vdW): 2.21 eV, indirect, from a point near k = (0, 0.25, 0) to Γ. At their nearest, the two edges' k-points lie 0.21 Å⁻¹ apart. The least direct gap is 2.23 eV, at Γ. Here k is in the reciprocal axes of the conventional cell."]}, "run_times": {"this_calculation": ["The learned potential PET-MAD, first guess at the structure, which DFT may not use (40 atoms): 17 s on 4 vCPUs (AMD EPYC).", "VASP, optB86b-vdW single point, 2 runs (40 atoms, 8 k-points, spin-polarised, light settings): 4.2 to 4.6 min each on 32 vCPUs.", "The learned potential PET-OMat, finite-difference Hessian to precondition DFT's relaxation, 5 runs (40 atoms): 12 to 17 s each on 4 vCPUs (AMD EPYC), summing to 67 s.", "VASP, optB86b-vdW relaxation, 5 runs (40 atoms): from 6.8 min (8 k-points, 3 steps) to 23 min (8 k-points, 10 steps) on 32 vCPUs, summing to 79 min.", "VASP, optB86b-vdW single point with band energies (40 atoms, 18 k-points, bands at 47 k-points): 13 min on 32 vCPUs (AMD EPYC).", "Together these used 54 vCPU-hours."]}}